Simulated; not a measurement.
{"formula": "Ni4PtAl", "space_group": "C2/m", "property": "magnetocrystalline anisotropy and orbital moments", "method": {"name": "r²SCAN with spin–orbit coupling, in the projected form, by second variation, summed by tetrahedra, without the spins' canting", "program": "dft", "known_error": "On 20 ferromagnetic metals in our tests, given their measured structures and orders, it had the measured easy direction for 16 and the anisotropy constant within a factor of two for 10, but another order can reverse its sign. r²SCAN has no unique form for spins that can tilt. On 60 random magnets with small cells, in the DFT code but with smearing, older PAW data and coarser k-meshes, the spin–orbit part in its multicollinear form, which we trust less, differed from the projected form's by a median of 21%, and had the other sign for 6."}, "notes": ["The anisotropy field is 2K/M, the magnetic hardness is √(K/μ₀M²), and the bound on the energy product is for a coercivity as large as that field.", "The anisotropy is for 0 K, and includes the dipolar energy. We haven't tested the orbital moments against measurements.", "An element's sites are numbered as they come in the structure.", "The remaining notes are on the crystal's structure and ground state.", "r²SCAN can give a metal moments that are too large, or that the real one lacks, and can choose the wrong order."], "caution": "Some of these results are doubtful; see the notes after them.", "values": {"anisotropy_constant_MJ_per_m3": 0.53, "anisotropy_energy_meV_per_magnetic_atom": 0.059, "easy_axis": "b", "hard_axis": "[1 0 −0.17]", "direction_is_clear_of_the_k_point_error": true, "anisotropy_field_T": 3.4, "magnetic_hardness_parameter": 2.11, "bound_on_the_energy_product_kJ_per_m3": 30, "spin_magnetisation_T": 0.39, "orbital_moments_μB": {"spins along b": {"Ni1": 0.029, "Ni2": 0.05, "Ni3": 0.007, "Pt": 0.058}, "spins along [104]": {"Ni1": 0.04, "Ni2": 0.062, "Ni3": 0.016, "Pt": 0.037}}}, "structure": {"cell": {"a": 8.91, "b": 5.081, "c": 6.424, "beta": 103.6}, "sites": [["Ni", "4g", 0, 0.2458, 0], ["Ni", "4i", 0.2476, 0, 0.0032], ["Ni", "8j", 0.1091, 0.2489, 0.6787], ["Pt", "4i", 0.3572, 0, 0.6629], ["Al", "4i", 0.136, 0, 0.3314]], "relaxed_in": "r²SCAN", "starting_structure": "a calculated one from the Alexandria database"}, "ground_state": {"method": "r²SCAN", "program": "dft", "energy_above_hull_meV_per_atom": 65, "magnetic_order": "ferromagnetic"}, "notes_on_the_results": {"notes": ["Spin–orbit coupling is added to the collinear state by second variation. In r²SCAN the spin moments within atomic spheres are Ni1 0.65, Ni2 0.78, Ni3 0.55, Pt 0.12 μB.", "The easiest direction is b. Spins along [104] cost 0.059 meV per magnetic atom more, and along [1 0 −0.17], the hardest, 0.152. The barrier between the first two is K = 0.53 MJ/m³, to within about 0.13 from the k-points and how they are summed.", "In meV per magnetic atom, the energy along [104] less that along b is made of +0.0292 from spin–orbit coupling in second variation with smearing, +0.0280 from removing the smearing and +0.0015 from the dipolar fields between the atoms (without a sample's shape). Half the change in each element's spin–orbit energy is Ni −0.0757, Pt +0.0800, Al +0.0001. That splits what two elements cause together equally between them, and would add up to the first part if second order were exact. Here the shares add up to +0.0044, which is far from it, so they are at best a rough guide to which element causes the anisotropy.", "Orbital moments are means over a site's atoms, projected on orthogonalised (Löwdin) atomic orbitals, in second variation, and positive where parallel to the atom's spin.", "The elements' parts nearly cancel, so second variation may be far off a self-consistent result.", "The dipolar part is summed over the spin density of the run without spin–orbit coupling. It leaves out each atom's field on itself, taking an atom to be all the points that lie nearest to it. With touching spheres as the atoms, it would be +0.001 meV per magnetic atom, in place of +0.002.", "In its projected form, r²SCAN sees the spin density only along the direction that is being tested, so a tilt of the spins away from that direction has no exchange field. Symmetry lets the spins cant when they lie along some of these directions. The projected form leaves out the energy of that canting, which can exceed the whole anisotropy, and reverse its sign.", "The finest k-mesh has 7,776 points. The directions' energies are summed on it by tetrahedra, which have no smearing but converge more slowly with the k-mesh. The density, the spin and orbital moments and the elements' shares have a Gaussian smearing of 0.1 eV. The PAW data and the cutoff, of 627 eV, are the defaults of the DFT code."]}, "run_times": {"this_property": ["r²SCAN single point (12 atoms, 288 k-points, spin-polarised): 98 s on 8 vCPUs (Intel Xeon).", "NumPy and SciPy, dipolar sum over the spin density: 4 s on 8 vCPUs (Intel Xeon).", "r²SCAN single point with force-theorem magnetic anisotropy, continued from the converged state, 2 runs (12 atoms, 288 k-points, spin-polarised): 7.0 min (2,304-point k-mesh for the non-self-consistent bands) and 16 min (7,776-point k-mesh for the non-self-consistent bands) on 8 vCPUs (Intel Xeon).", "Together these used 3.3 vCPU-hours."]}}